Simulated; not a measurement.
{"formula": "NaCdSb", "space_group": "Pnma", "property": "band gap under pressure", "method": {"name": "r²SCAN+rVV10, from cells of slightly less and more volume with the shape and atoms relaxed, at 0 K", "program": "dft", "known_error": "In our tests of r²SCAN on nine mostly stiff crystals without moments, the gap's dE/d ln V was on average 1.0 eV from the measured one and its dE/dP 7 meV per GPa, though a soft crystal's error per GPa can be many times that."}, "notes": ["The remaining notes are on the crystal's structure and ground state.", "A real form can lie above another if it is made at high pressure or temperature. DFT can also misrank two forms, as r²SCAN puts rutile above anatase, and hcp Co above bcc.", "The ground state's two gaps alone don't show whether spin–orbit coupling has inverted the bands.", "With spin–orbit coupling a gap in r²SCAN+rVV10 is usually too narrow, unless the bands are inverted, so it needn't be nearer the real one than the gap without."], "caution": "Some of these results are doubtful; see the notes after them.", "values": {"gap_slope_with_pressure_meV_per_GPa": -34.8, "gap_slope_with_log_volume_eV": 1.3, "least_direct_gap_slope_with_log_volume_eV": 1.3, "hydrostatic_bulk_modulus_GPa": 37.2}, "structure": {"cell": {"a": 7.922, "b": 4.71, "c": 8.49}, "sites": [["Na", "4c", 0.0148, 0.25, 0.1806], ["Cd", "4c", 0.1495, 0.25, 0.5761], ["Sb", "4c", 0.2747, 0.25, 0.8943]], "relaxed_in": "r²SCAN+rVV10", "starting_structure": "a calculated one from the Materials Project"}, "ground_state": {"method": "r²SCAN+rVV10", "program": "dft", "energy_above_hull_meV_per_atom": 10, "band_gap_eV": 0.4, "band_gap_with_spin_orbit_eV": 0.22, "magnetic_order": "none"}, "notes_on_the_results": {"notes": ["With 1% less and more volume (steps of 0.01 in ln V), and the shape and atoms relaxed, the pressure changes by +0.38 and −0.36 GPa, which is a bulk modulus of 37.2 GPa. Each 1% of volume changes a by 0.47%, b by 0.31% and c by 0.22%.", "The r²SCAN+rVV10 gap changes by −12 meV when squeezed and by +13 meV when stretched, so dE/d ln V is 1.30 eV and dE/dP is −34.8 meV per GPa.", "The gap stays direct, so the least direct gap has nearly the same slope.", "Spin–orbit coupling may invert the bands, and these values, which leave it out, could then be far off.", "The remaining notes are on the crystal's structure and ground state.", "The crystal lies 10 meV per atom above another structure of this formula, one from our own calculations in space group P6_3mc.", "In r²SCAN+rVV10, a gap as narrow as this crystal's is often half the real one, or less."]}, "run_times": {"this_property": ["r²SCAN+rVV10 relaxation in a fixed cell, 8 runs (12 atoms, 128 k-points): from 8 s (1 step) to 15 s (3 steps) on 16 vCPUs (AMD EPYC), summing to 1.7 min.", "r²SCAN+rVV10 single point with band energies, 3 runs (12 atoms, 72 k-points, bands at 39 k-points): 8 s each on 16 vCPUs (AMD EPYC), summing to 24 s.", "Together these used 34 vCPU-minutes."]}}